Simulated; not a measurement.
{"material": "amorphous Si₈₂Al₁₈ oxynitride with 73% N", "nominal_atomic_percent": {"Al": 7.5, "N": 42.57, "O": 15.75, "Si": 34.18}, "how_its_cells_were_made": "The learned potential PET-MAD-S 1.6 cooled 6 melts of about 102 atoms (starting temperature 3800 to 4200 K) at 84 to 92 K/ps, with its pressure corrected to DFT's, to 45% of their starting temperature, and then to 300 K in a few ps. VASP, in r²SCAN+rVV10 without spin, then relaxed each glass's atoms and volume at 0 K. Springs kept the hot anions from pairing. So fast a quench leaves more disorder than a real glass has, and the composition may really crystallise or unmix.", "cell": "Number 5 of 6. One cell's values scatter about the glass's.", "atoms_in_the_cell": {"Al": 7, "N": 43, "O": 16, "Si": 35}, "structure": {"method": "A learned potential's quench, last relaxed in r²SCAN+rVV10 by our DFT code.", "cubic_cell_side_angstrom": 10.473, "positions_angstrom": {"Al": [[9.42, 8.6, 3.44], [7.52, 1.31, 1.87], [9.62, 2.88, 4.06], [1.45, 9.41, 3.93], [7.24, 6.93, 10.45], [4.64, 2.33, 1.51], [5.63, 6.79, 2.7]], "N": [[10.44, 0.52, 0.34], [5.1, 9.55, 9.92], [4.26, 1.98, 5.25], [7.19, 5.22, 0.74], [3.67, 0.94, 1.0], [2.78, 0.15, 3.65], [8.79, 7.13, 6.67], [2.79, 7.94, 5.91], [9.41, 6.2, 10.45], [1.91, 7.63, 3.47], [0.89, 3.55, 4.02], [0.14, 8.45, 5.03], [1.07, 4.89, 8.99], [8.79, 9.9, 6.66], [4.8, 1.65, 9.01], [6.41, 2.6, 1.34], [5.83, 3.74, 4.61], [7.97, 9.5, 4.07], [6.92, 1.04, 4.84], [3.69, 8.77, 1.65], [6.67, 5.39, 6.64], [5.67, 7.94, 6.67], [6.6, 2.58, 7.02], [9.83, 1.47, 5.35], [9.08, 1.76, 2.66], [3.93, 6.13, 1.99], [6.4, 7.76, 1.34], [6.22, 3.97, 9.09], [2.1, 0.22, 6.27], [9.7, 3.68, 10.38], [0.7, 5.75, 5.8], [7.03, 6.02, 3.66], [1.33, 3.05, 6.68], [8.73, 4.65, 4.92], [6.71, 7.54, 8.81], [3.57, 3.34, 2.81], [0.09, 0.96, 8.08], [9.63, 6.88, 2.77], [8.91, 4.63, 7.77], [5.56, 10.32, 2.52], [1.76, 4.31, 1.34], [1.73, 2.53, 9.57], [4.42, 3.88, 0.3]], "O": [[3.11, 4.57, 5.16], [2.37, 0.03, 9.37], [9.58, 8.57, 1.05], [3.73, 9.08, 7.92], [3.5, 3.98, 8.08], [4.77, 9.85, 5.17], [9.1, 4.41, 2.43], [7.87, 1.24, 8.77], [1.29, 1.8, 2.09], [6.09, 10.27, 7.62], [4.9, 7.56, 4.08], [0.76, 8.62, 7.54], [9.03, 9.42, 9.14], [1.44, 7.17, 0.96], [0.12, 9.99, 2.9], [7.84, 10.43, 0.85]], "Si": [[7.01, 7.04, 7.2], [7.16, 4.1, 7.67], [3.43, 4.67, 1.48], [8.67, 5.67, 3.4], [8.79, 4.74, 0.87], [6.25, 3.94, 0.34], [10.4, 0.94, 2.02], [1.04, 0.96, 9.53], [6.34, 10.09, 4.03], [6.32, 1.28, 8.19], [2.74, 7.4, 2.03], [5.97, 2.26, 5.49], [6.89, 5.01, 4.99], [4.14, 3.52, 4.46], [4.49, 8.13, 5.5], [9.45, 5.56, 6.31], [10.3, 7.12, 1.18], [1.51, 4.24, 5.42], [3.44, 0.5, 5.16], [5.46, 8.84, 8.27], [3.93, 0.36, 9.88], [1.78, 3.2, 2.67], [9.83, 8.53, 6.57], [3.75, 10.33, 2.3], [2.31, 9.1, 7.13], [9.85, 4.99, 9.15], [1.43, 7.21, 5.04], [5.35, 9.0, 1.04], [4.59, 3.35, 9.08], [9.17, 9.87, 0.2], [0.68, 1.4, 6.52], [8.5, 0.32, 5.21], [0.96, 3.78, 10.42], [9.0, 0.24, 8.14], [1.91, 3.6, 8.2]]}}, "density": {"method": "The volume that VASP's r²SCAN+rVV10 gave after the learned potential's quench.", "known_error": "It was 4% from the measured density (root mean square) in 45 oxide glasses and dense films.", "g_per_cm3": 2.94}, "thermal_conductivity": {"method": "Calculated by the harmonic theory of Allen and Feldman, in r²SCAN+rVV10 without spin, by our plane-wave PAW DFT code. That relaxed the cell's atoms again at its volume, to 0.003 eV/Å, and found its force constants by perturbation theory, at 500 eV and Γ. They were interpolated to 4×4×4 wavevectors, with the long-ranged forces of the Born charges. A mode's diffusivity sums its couplings to the others by the heat flux, and we gave that sum's delta function a Gaussian's standard deviation of 1.7 meV, which is four spacings of the lower half of the modes. The modes have Bose–Einstein statistics, and the structure is frozen at every temperature. Anharmonicity, the long free paths of sound waves, any electrons' heat and a film's interfaces are left out.", "known_error": "It usually reads low, and it failed its check on films. For about 55 bulk oxide glasses at room temperature, it gave a median 0.8 of the measured value, and 0.65 to 1.1 for eight in ten. About a quarter of those were measured as diffusivities, which we multiplied by our own heat capacities. For 19 oxide and nitride films the median was 0.8 too, but that range was 0.5 to 1.6, and it predicted the changes between one laboratory's films no better than assuming none. In–Zn and In–Ga–Zn oxides read 0.45 to 0.75, and no oxide of Hf or Zr could be checked. Other temperatures are nearly unchecked, and the cold values can be much lower still, as Si₃N₄'s was at 100 K.", "cautions": ["Some of these results are doubtful; see the notes after them."], "at_300_k_w_per_m_k": 1.29, "along_x_y_and_z_at_300_k_w_per_m_k": [1.37, 1.17, 1.32], "by_temperature_w_per_m_k": {"100 K": 0.471, "150 K": 0.767, "200 K": 0.994, "250 K": 1.16, "300 K": 1.29, "400 K": 1.46, "500 K": 1.56, "600 K": 1.63}, "notes_on_the_results": {"cautions": ["In this cell, halving or doubling the Gaussian changes the value at 100 K by 11%."]}}, "dielectric_response": {"method": "Perturbation theory in r²SCAN+rVV10 by our DFT code, on a shifted 2×2×2 mesh, with the ions' part from the harmonic modes at Γ. One soft mode can dominate that part in a cell.", "known_error": "These weren't themselves checked against measurements. In 356 oxide cells both constants were a median 2% above those of a method in VASP, whose static constant erred by about 25% against measured oxides. That one was 1.6 to 1.8 times too high for five of nine films with much La or Zr, and only 0.4 to 0.6 of the four highest measured constants, those of Nb₂O₅, SrTa₂O₆, LaLuO₃ and a bismuth borate.", "electronic_dielectric_constant": 3.64, "static_dielectric_constant": 8.04, "mean_born_charges_e": {"Al": 2.81, "N": -2.34, "O": -1.99, "Si": 3.22}}, "run_times": ["r²SCAN+rVV10 relaxation, perturbation theory with a field and Allen–Feldman sums in our DFT code (101 atoms): 382 s on 16 vCPUs (AMD EPYC)."]}